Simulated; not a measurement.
{"formula": "Ni24Pt5", "space_group": "I-43m", "property": "band gap", "method": {"name": "HSE06, without phonons or spin–orbit coupling", "program": "dft", "known_error": "In our tests HSE06 closed several narrow gaps, of up to 0.3 eV, and an optical one of 0.75 eV. A zero can also be false where the real crystal has a lower symmetry."}, "notes": ["The remaining notes are on the crystal's structure and ground state.", "r²SCAN can give a metal moments that are too large, or that the real one lacks, and can choose the wrong order."], "structure": {"cell": {"a": 8.732}, "sites": [["Ni", "24g", 0.092, 0.092, 0.2842], ["Ni", "24g", 0.1368, 0.1368, 0.5393], ["Pt", "2a", 0, 0, 0], ["Pt", "8c", 0.3131, 0.3131, 0.3131]], "relaxed_in": "r²SCAN", "starting_structure": "a calculated one from the Alexandria database"}, "values": {"band_gap_eV": 0.0}, "ground_state": {"method": "r²SCAN", "program": "dft", "energy_above_hull_meV_per_atom": 73, "band_gap_eV": 0.0, "band_gap_with_spin_orbit_eV": 0.0, "magnetic_order": "ferromagnetic"}, "notes_on_the_results": {"notes": ["Neither spin has a gap at the Fermi level in HSE06.", "HSE06's result is from a start with a U on the d or f orbitals (but none in the result), which ends 34 meV per atom below the usual start, with no atom moved."]}, "run_times": {"this_property": ["HSE06 single point with band energies, 2 runs (29 atoms, 32 k-points, bands at 6 k-points, spin-polarised): 3.9 to 4.5 min each on 32 vCPUs (Intel Xeon).", "HSE06 single point (29 atoms, 32 k-points, spin-polarised): 8.8 min on 16 vCPUs (Intel Xeon).", "Together these used 6.8 vCPU-hours."]}}